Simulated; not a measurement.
{"formula": "NiRhF4", "space_group": "P-1", "property": "orbital make-up of the electronic states", "method": {"name": "r²SCAN+U (U = 2.4 eV on Ni), with Löwdin's projections of the states", "program": "our DFT code", "known_error": "In our tests on eleven compounds of Cr to Ni, VASP's U, which acts on other orbitals than our DFT code's, gave the d states 1 to 9 points more of the valence edge, in one made the lowest empty state another band's, and moved the d states' centre up by up to 0.4 eV and the anion's p down by up to 0.6 in the five where those were compared, while another choice of orbitals often changes a share by 10 to 60% of itself."}, "notes": ["Our DFT code projects the states on free atoms' orbitals, made orthogonal by Löwdin's method, and our own script averages over energy, so counts and shares are approximate.", "A shell's centre is the mean energy of the middle 80% of its filled states, over all its element's atoms, and its marks are the means around their 10% and 90% points. Its count includes its share of the bonds, so a formally empty shell has one too.", "What a shell has below the lowest energy that is counted, as in the 2s bands of N, O and F, is left out, so its count can be short.", "Energies are from the valence-band top, and states are counted down to −12 eV. A shell may have gaps between its marks, so its centre is a mean and needn't be a level. Weight in a distant band can pull a mark far out, and the centre too.", "The U lowers the filled states of the shell that it acts on and raises the empty ones, so these figures depend on its size.", "The shares of the highest filled and the lowest empty state are means over any states that are degenerate with them. Those within 0.3 eV can differ, since a flatter band nearby can outweigh that state.", "The rest of the states lies in shells that aren't named, such as most elements' outer s, or in no orbital, as between the atoms. Most metals' empty p shells aren't projected on, so their neighbours' counts and shares take in part of that weight.", "The remaining notes are on the crystal's structure and ground state.", "In our tests on five chlorides and bromides, the gap in r²SCAN with a U was up to 1.5 eV too narrow. We have tested no fluoride, whose gap may be several eV too narrow.", "r²SCAN+U can choose the wrong magnetic order, or give one to a crystal that really has none."], "caution": "The crystal's structure or ground state is in some doubt; see the notes after the results.", "structure": {"cell": {"a": 4.379, "b": 5.163, "c": 6.696, "alpha": 75.42, "beta": 72.5, "gamma": 89.64}, "sites": [["Ni", "2i", 0.051, 0.3004, 0.3698], ["Rh", "2i", 0.3593, 0.1191, 0.865], ["F", "2i", 0.03, 0.8035, 0.8945], ["F", "2i", 0.1827, 0.376, 0.6098], ["F", "2i", 0.2941, 0.9647, 0.3862], ["F", "2i", 0.401, 0.5475, 0.1709]], "relaxed_in": "r²SCAN+U (U = 2.4 eV on Ni)", "starting_structure": "a calculated one from the Alexandria database"}, "values": {"filled_shells": {"Ni 3d": {"electrons_per_atom": 8.1, "centre_eV": -3.88, "lower_mark_eV": -7.1, "upper_mark_eV": -2.6}, "Rh 4d": {"electrons_per_atom": 7.5, "centre_eV": -1.63, "lower_mark_eV": -6.3, "upper_mark_eV": -0.1}, "F 2p": {"electrons_per_atom": 5.6, "centre_eV": -5.51, "lower_mark_eV": -7.4, "upper_mark_eV": -2.9}}, "shares_within_0.3_eV_of_the_valence_band_top_percent": {"Rh 4d": 87, "F 2p": 11, "Ni 3d": 1, "the rest": 1}, "shares_within_0.3_eV_of_the_conduction_band_bottom_percent": {"Rh 4d": 72, "F 2p": 16, "Ni 3d": 5, "the rest": 7}, "shares_of_the_highest_filled_state_percent": {"Rh 4d": 86, "F 2p": 12, "Ni 3d": 1, "the rest": 1}, "shares_of_the_lowest_empty_state_percent": {"Rh 4d": 73, "F 2p": 16, "Ni 3d": 2, "the rest": 10}}, "ground_state": {"method": "r²SCAN+U", "program": "our DFT code", "energy_above_hull_meV_per_atom": 149, "magnetic_order": "antiferromagnetic", "kind_of_order_is_decided_in_this_method": false}, "notes_on_the_results": {"notes": ["The remaining notes are on the crystal's structure and ground state.", "The crystal's relaxation began in space group C2/c with 12 atoms in the primitive cell, and didn't keep that symmetry.", "Against the structure on which the magnetic orders were first compared, the lowest one's relaxation strains the crystal by up to 8.1% and shifts atoms by up to 0.37 Å."]}, "run_times": {"this_property": ["Our DFT code, r²SCAN+U single point with density of states (24 atoms, 4×4×4 k-mesh, 9×9×9 k-mesh for the density of states, spin-polarised): 3.7 min on 16 vCPUs (AMD EPYC)."]}}